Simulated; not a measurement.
{"formula": "Mg3Au6In", "space_group": "P2_1/m", "property": "relaxed structure and formation energy", "method": {"name": "r²SCAN", "program": "dft", "known_error": "On alloys and other crystals with few anions or none in our tests, it missed measured formation enthalpies by 0.05 eV per atom and volumes by 1.5% on average. Its competing phases and elements may have used any of our builds. Put on one zero, their energies agreed within 0.13 meV per atom in nine of ten, but about one magnetic run in fifty ended in another state."}, "notes": ["A learned potential took the relaxation's first steps, and DFT finished it. No distortion of lower symmetry was looked for, except any that an order of spins or orbitals brings, so the crystal may be unstable against one.", "The values with spin–orbit coupling rest on a further run, with no atom moved. All the others leave it out.", "The hull is built from a list of measured and predicted phases of these elements, in the same method. Most of those were relaxed by a learned potential and then loosely by DFT, which in a few left the potential's cell as it was.", "In our tests the cohesive energies of 22 transition metals missed by 0.4 eV per atom on average, and a compound carries its elements' errors in proportion.", "The states at the Fermi level are averaged over about 0.1 eV.", "A label such as Mg1 counts that element's sites, in the structure's order.", "The formation energy is relative to hcp Mg, fcc Au and tetragonal In.", "Our list of phases has no other structure of this formula, so none was compared."], "structure": {"cell": {"a": 7.911, "b": 4.744, "c": 10.171, "beta": 109.92}, "sites": [["Mg", "2e", 0.0467, 0.25, 0.3797], ["Mg", "2e", 0.2692, 0.25, 0.9837], ["Mg", "2e", 0.8561, 0.25, 0.7885], ["Au", "2e", 0.1405, 0.25, 0.6833], ["Au", "2e", 0.3511, 0.25, 0.2772], ["Au", "2e", 0.5595, 0.25, 0.8791], ["Au", "2e", 0.6698, 0.25, 0.1735], ["Au", "2e", 0.7666, 0.25, 0.4887], ["Au", "2e", 0.9746, 0.25, 0.0801], ["In", "2e", 0.4468, 0.25, 0.5881]], "relaxed_in": "r²SCAN", "before_relaxation": {"source": "a calculated one from the Alexandria database", "space_group": "P2_1/m", "cell": {"a": 8.205, "b": 4.716, "c": 10.076, "beta": 108.18}, "sites": [["Mg", "2e", 0.0481, 0.25, 0.3845], ["Mg", "2e", 0.265, 0.25, 0.9855], ["Mg", "2e", 0.851, 0.25, 0.7913], ["Au", "2e", 0.1323, 0.25, 0.688], ["Au", "2e", 0.3471, 0.25, 0.2831], ["Au", "2e", 0.5596, 0.25, 0.8849], ["Au", "2e", 0.67, 0.25, 0.18], ["Au", "2e", 0.7718, 0.25, 0.4925], ["Au", "2e", 0.975, 0.25, 0.0848], ["In", "2e", 0.4395, 0.25, 0.5925]]}}, "values": {"formation_energy_eV_per_atom": -0.441, "energy_above_hull_meV_per_atom": 25, "cohesive_energy_eV_per_atom": 3.25, "band_gap_eV": 0.0, "states_at_fermi_level_per_eV_per_atom": 0.25, "unenhanced_sommerfeld_coefficient_mJ_per_K2_per_mol_of_atoms": 0.6, "density_g_per_cm3": 12.67, "volume_Å3_per_atom": 17.94, "magnetic_order": "none", "formation_energy_with_spin_orbit_eV_per_atom": -0.445, "band_gap_with_spin_orbit_eV": 0.0, "states_at_fermi_level_with_spin_orbit_per_eV_per_atom": 0.26, "dimensions_of_bonding": 3, "is_polar": false, "nearest_neighbours_Å": {"Mg–Au": 2.75, "Au–In": 2.78, "Au–Au": 2.82}, "neighbours": {"Mg1": "9 Au at 2.75 to 3.00 Å, 1 In at 3.15 Å and 2 Mg at 3.17 Å [anticuboctahedron]", "Mg2": "11 Au at 2.82 to 3.10 Å and 1 Mg at 3.19 Å [anticuboctahedron]", "Mg3": "8 Au at 2.79 to 2.89 Å, 3 Mg (2 at 3.17 and 1 at 3.19 Å) and 1 In at 3.18 Å [anticuboctahedron]", "Au1": "5 Mg at 2.75 to 2.92 Å, 1 In at 2.90 Å and 6 Au at 2.92 to 3.23 Å", "Au2 and Au5": "4 Mg at 2.80 to 2.93 Å, 3 In at 2.86 to 3.03 Å and 5 Au at 2.95 to 3.26 Å", "Au3": "1 In at 2.78 Å, 4 Mg (1 at 2.80, 1 at 2.84 and 2 at 2.85 Å) and 7 Au at 2.82 to 3.23 Å [anticuboctahedron]", "Au4": "8 Au at 2.82 to 3.05 Å and 4 Mg (2 at 2.99, 1 at 3.00 and 1 at 3.10 Å) [anticuboctahedron]", "Au6": "7 Mg at 2.79 to 2.99 Å and 5 Au at 2.88 to 3.22 Å", "In": "8 Au at 2.78 to 3.03 Å, 2 Mg at 3.15 and 3.18 Å and 2 In at 3.25 Å"}, "lowest_mixture_of_other_formulas": [{"formula": "Mg2Au3", "space_group": "I4/mmm", "share_of_atoms": 0.583, "formation_energy_eV_per_atom": -0.533, "structure_is_from": "Alexandria"}, {"formula": "MgAu3", "space_group": "Cmcm", "share_of_atoms": 0.267, "formation_energy_eV_per_atom": -0.408, "structure_is_from": "the Materials Project"}, {"formula": "AuIn2", "space_group": "Fm-3m", "share_of_atoms": 0.15, "formation_energy_eV_per_atom": -0.312, "structure_is_from": "the Materials Project"}], "energy_above_that_mixture_meV_per_atom": 25}, "notes_on_the_results": {"notes": ["The relaxed crystal is itself among the listed phases, one from Alexandria.", "No lower state came from starting with parallel spins."]}, "run_times": {"relaxation_and_ground_state": ["The learned potential PET-MAD, first guess at the structure, which DFT may not use (20 atoms): 13 s on 4 vCPUs (AMD EPYC).", "r²SCAN single point, 5 runs (20 atoms): from 43 s (96 k-points, light settings) to 2.3 min (270 k-points) on 4 vCPUs, summing to 7.5 min.", "r²SCAN relaxation (20 atoms, 120 k-points, 5 steps): 95 s on 4 vCPUs (Intel Xeon 6975P-C).", "r²SCAN relaxation (20 atoms, 270 k-points, 6 steps): 5 s on one H100 GPU.", "r²SCAN single point with band energies (20 atoms, 120 k-points, bands at 208 k-points): 4.5 min on 4 vCPUs (Intel Xeon Platinum 8488C).", "r²SCAN single point with density of states (20 atoms, 48 k-points, 384-point k-mesh for the density of states): 80 s on 4 vCPUs (Intel Xeon 6975P-C).", "r²SCAN+SOC single point with density of states (20 atoms, 48 k-points, 384-point k-mesh for the density of states): 84 s on 16 vCPUs (AMD EPYC).", "Together these used 83 vCPU-minutes and 5 s of an H100."]}}